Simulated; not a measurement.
{"series": "the reactions of one O vacancy (at O65, a vacancy of O) in a stack of amorphous La₂O₃ on amorphous HfO₂, by the reagent", "what_changes": "the reagent", "about": "These values are gathered from the members' own records, and the series may have further members that aren't given here. A pair of members is compared in the methods that have both. The methods disagree on it if two put it in opposite orders, each by more than any stated margin, and it's otherwise too close to tell if one is within that margin. Signs are counted likewise. A percentage is null where the mean size is within the margin. Agreement between methods doesn't show that they're right.", "quantities": [{"quantity": "the barrier from the start, in eV", "methods_and_checks": [{"for": ["H that leaves"], "about": "Plane-wave PAW DFT, with waves that fade out about a cutoff of 510 eV and end at 561, the one k-point (¼, ¼, ¼) and 0.01 eV of Gaussian smearing. A learned potential proposed each route, and r²SCAN and HSE06 each relaxed its ends and its elastic band, unless a member's note says otherwise. The other hybrids are single points on HSE06's path, and the other functionals on r²SCAN's. Each member has its own lowest route, so the partner atoms can differ, as well as what the series changes. A route has a start and an end. Each is this route's own local minimum, with the reactants or the products side by side, and their lowest form can lie well under it. Against 10 measured activation energies of H₂'s reaction with dangling bonds and of the H's loss, with zero-point terms, HSE06 was 0.35 eV off on average (16% of their size). That missed our marks, but beat predicting no change between like cases. The others' mean misses were: HISS 0.36 eV (17%), r²SCAN 0.39 eV (18%). At the Si and Ge of a channel, its barriers counted from H₂ in the gas were on average 0.33 eV too low (21%), and its energies to free an H atom 0.48 eV too high (18%). Some of the measured barriers count from H₂ dissolved in the oxide, which could move that first error by 0.1 eV (6%) either way. Those are all in Si, SiGe, SiC or SiO₂, and no other material's, passivant's or step's energy was checked."}, {"for": ["H₂"], "about": "Plane-wave PAW DFT, with waves that fade out about a cutoff of 510 eV and end at 561, the one k-point (¼, ¼, ¼) and 0.01 eV of Gaussian smearing. A learned potential proposed each route, and r²SCAN and HSE06 each relaxed its ends and its elastic band, unless a member's note says otherwise. The other hybrids are single points on HSE06's path, and the other functionals on r²SCAN's. Each member has its own lowest route, so the partner atoms can differ, as well as what the series changes. A route has a start and an end. Each is this route's own local minimum, with the reactants or the products side by side, and their lowest form can lie well under it. A site alone was relaxed once from the clean stack's structure, with no search for lower forms. Against 10 measured activation energies of H₂'s reaction with dangling bonds and of the H's loss, with zero-point terms, HSE06 was 0.35 eV off on average (16% of their size). That missed our marks, but beat predicting no change between like cases. The others' mean misses were: HISS 0.36 eV (17%), r²SCAN 0.39 eV (18%). At the Si and Ge of a channel, its barriers counted from H₂ in the gas were on average 0.33 eV too low (21%), and its energies to free an H atom 0.48 eV too high (18%). Some of the measured barriers count from H₂ dissolved in the oxide, which could move that first error by 0.1 eV (6%) either way. Those are all in Si, SiGe, SiC or SiO₂, and no other material's, passivant's or step's energy was checked."}], "members": [{"member": "H that leaves", "note": "The step is H in the O vacancy → the vacancy + H on a nearby anion, in a cell of charge +1. In r²SCAN an atom over 5 Å away moves by over 0.4 Å between the ends, so the energies may include a change in the stack itself. The two paths differ in whether La26–O64, La32–O206 and La28–O64 change, so some of the functionals' spread may come from that.", "HSE06": 3.09, "HISS": 3.3, "r²SCAN": 3.02}, {"member": "H₂", "note": "The step is the O vacancy + H₂ → 2 H on its cations. In HSE06 and r²SCAN the start reacted as it relaxed, so it was relaxed again with Hf128–H211, La30–H211 and La32–H212 held apart, at about a learned potential's distance. It is no minimum, and energies that count from it depend on that distance. In HSE06 and r²SCAN the start's H₂ is stretched, so it is bound to the site and not free. In HSE06 and r²SCAN the program warned that the band's barrier is doubtful. In HSE06 and r²SCAN no point of the path is higher than its start, which stands for the top. The two paths differ in whether La26–H211 changes, so some of the functionals' spread may come from that.", "HSE06": 0.0, "HISS": 0.0, "r²SCAN": 0.0, "r²SCAN+rVV10": 0.0, "RPBE": 0.0}], "agreement": {"margin": 0.05, "all methods": {"on_each_member's_sign": {"agree": 1, "disagree": 0, "too_close_to_tell": 1}, "on_each_pair's_order": {"agree": 1, "disagree": 0}}, "HISS against HSE06": {"on_each_member's_sign": {"agree": 1, "disagree": 0, "too_close_to_tell": 1}, "on_each_pair's_order": {"agree": 1, "disagree": 0}, "mean_difference": 0.105, "mean_absolute_difference_as_percent_of_the_mean_size": 6.8, "mean_absolute_difference_in_changes_between_members_as_percent_of_their_mean_size": 6.8}, "r²SCAN against HSE06": {"on_each_member's_sign": {"agree": 1, "disagree": 0, "too_close_to_tell": 1}, "on_each_pair's_order": {"agree": 1, "disagree": 0}, "mean_difference": -0.035, "mean_absolute_difference_as_percent_of_the_mean_size": 2.3, "mean_absolute_difference_in_changes_between_members_as_percent_of_their_mean_size": 2.3}}}, {"quantity": "the reverse barrier, in eV", "methods_and_checks": [{"for": ["H that leaves"], "about": "Plane-wave PAW DFT, with waves that fade out about a cutoff of 510 eV and end at 561, the one k-point (¼, ¼, ¼) and 0.01 eV of Gaussian smearing. A learned potential proposed each route, and r²SCAN and HSE06 each relaxed its ends and its elastic band, unless a member's note says otherwise. The other hybrids are single points on HSE06's path, and the other functionals on r²SCAN's. Each member has its own lowest route, so the partner atoms can differ, as well as what the series changes. A route has a start and an end. Each is this route's own local minimum, with the reactants or the products side by side, and their lowest form can lie well under it. Against 10 measured activation energies of H₂'s reaction with dangling bonds and of the H's loss, with zero-point terms, HSE06 was 0.35 eV off on average (16% of their size). That missed our marks, but beat predicting no change between like cases. The others' mean misses were: HISS 0.36 eV (17%), r²SCAN 0.39 eV (18%). At the Si and Ge of a channel, its barriers counted from H₂ in the gas were on average 0.33 eV too low (21%), and its energies to free an H atom 0.48 eV too high (18%). Some of the measured barriers count from H₂ dissolved in the oxide, which could move that first error by 0.1 eV (6%) either way. Those are all in Si, SiGe, SiC or SiO₂, and no other material's, passivant's or step's energy was checked."}, {"for": ["H₂"], "about": "Plane-wave PAW DFT, with waves that fade out about a cutoff of 510 eV and end at 561, the one k-point (¼, ¼, ¼) and 0.01 eV of Gaussian smearing. A learned potential proposed each route, and r²SCAN and HSE06 each relaxed its ends and its elastic band, unless a member's note says otherwise. The other hybrids are single points on HSE06's path, and the other functionals on r²SCAN's. Each member has its own lowest route, so the partner atoms can differ, as well as what the series changes. A route has a start and an end. Each is this route's own local minimum, with the reactants or the products side by side, and their lowest form can lie well under it. A site alone was relaxed once from the clean stack's structure, with no search for lower forms. Against 10 measured activation energies of H₂'s reaction with dangling bonds and of the H's loss, with zero-point terms, HSE06 was 0.35 eV off on average (16% of their size). That missed our marks, but beat predicting no change between like cases. The others' mean misses were: HISS 0.36 eV (17%), r²SCAN 0.39 eV (18%). At the Si and Ge of a channel, its barriers counted from H₂ in the gas were on average 0.33 eV too low (21%), and its energies to free an H atom 0.48 eV too high (18%). Some of the measured barriers count from H₂ dissolved in the oxide, which could move that first error by 0.1 eV (6%) either way. Those are all in Si, SiGe, SiC or SiO₂, and no other material's, passivant's or step's energy was checked."}], "members": [{"member": "H that leaves", "note": "The step is H in the O vacancy → the vacancy + H on a nearby anion, in a cell of charge +1. In r²SCAN an atom over 5 Å away moves by over 0.4 Å between the ends, so the energies may include a change in the stack itself. The two paths differ in whether La26–O64, La32–O206 and La28–O64 change, so some of the functionals' spread may come from that.", "HSE06": 0.48, "HISS": 0.57, "r²SCAN": 0.46}, {"member": "H₂", "note": "The step is the O vacancy + H₂ → 2 H on its cations. In HSE06 and r²SCAN the start reacted as it relaxed, so it was relaxed again with Hf128–H211, La30–H211 and La32–H212 held apart, at about a learned potential's distance. It is no minimum, and energies that count from it depend on that distance. In HSE06 and r²SCAN the start's H₂ is stretched, so it is bound to the site and not free. In HSE06 and r²SCAN the program warned that the band's barrier is doubtful. In HSE06 and r²SCAN no point of the path is higher than its start, which stands for the top. The two paths differ in whether La26–H211 changes, so some of the functionals' spread may come from that.", "HSE06": 2.34, "HISS": 2.48, "r²SCAN": 2.39, "r²SCAN+rVV10": 2.37, "RPBE": 2.25}], "agreement": {"margin": 0.05, "all methods": {"on_each_member's_sign": {"agree": 2, "disagree": 0}, "on_each_pair's_order": {"agree": 1, "disagree": 0}}, "HISS against HSE06": {"on_each_member's_sign": {"agree": 2, "disagree": 0}, "on_each_pair's_order": {"agree": 1, "disagree": 0}, "mean_difference": 0.115, "mean_absolute_difference_as_percent_of_the_mean_size": 8.2, "mean_absolute_difference_in_changes_between_members_as_percent_of_their_mean_size": 2.7}, "r²SCAN against HSE06": {"on_each_member's_sign": {"agree": 2, "disagree": 0}, "on_each_pair's_order": {"agree": 1, "disagree": 0}, "mean_difference": 0.015, "mean_absolute_difference_as_percent_of_the_mean_size": 2.5, "mean_absolute_difference_in_changes_between_members_as_percent_of_their_mean_size": 3.8}}}, {"quantity": "the reaction energy, in eV", "methods_and_checks": [{"for": ["H that leaves"], "about": "Plane-wave PAW DFT, with waves that fade out about a cutoff of 510 eV and end at 561, the one k-point (¼, ¼, ¼) and 0.01 eV of Gaussian smearing. A learned potential proposed each route, and r²SCAN and HSE06 each relaxed its ends and its elastic band, unless a member's note says otherwise. The other hybrids are single points on HSE06's path, and the other functionals on r²SCAN's. Each member has its own lowest route, so the partner atoms can differ, as well as what the series changes. A route has a start and an end. Each is this route's own local minimum, with the reactants or the products side by side, and their lowest form can lie well under it. Against 10 measured activation energies of H₂'s reaction with dangling bonds and of the H's loss, with zero-point terms, HSE06 was 0.35 eV off on average (16% of their size). That missed our marks, but beat predicting no change between like cases. The others' mean misses were: HISS 0.36 eV (17%), r²SCAN 0.39 eV (18%). At the Si and Ge of a channel, its barriers counted from H₂ in the gas were on average 0.33 eV too low (21%), and its energies to free an H atom 0.48 eV too high (18%). Some of the measured barriers count from H₂ dissolved in the oxide, which could move that first error by 0.1 eV (6%) either way. Those are all in Si, SiGe, SiC or SiO₂, and no other material's, passivant's or step's energy was checked."}, {"for": ["H₂"], "about": "Plane-wave PAW DFT, with waves that fade out about a cutoff of 510 eV and end at 561, the one k-point (¼, ¼, ¼) and 0.01 eV of Gaussian smearing. A learned potential proposed each route, and r²SCAN and HSE06 each relaxed its ends and its elastic band, unless a member's note says otherwise. The other hybrids are single points on HSE06's path, and the other functionals on r²SCAN's. Each member has its own lowest route, so the partner atoms can differ, as well as what the series changes. A route has a start and an end. Each is this route's own local minimum, with the reactants or the products side by side, and their lowest form can lie well under it. A site alone was relaxed once from the clean stack's structure, with no search for lower forms. Against 10 measured activation energies of H₂'s reaction with dangling bonds and of the H's loss, with zero-point terms, HSE06 was 0.35 eV off on average (16% of their size). That missed our marks, but beat predicting no change between like cases. The others' mean misses were: HISS 0.36 eV (17%), r²SCAN 0.39 eV (18%). At the Si and Ge of a channel, its barriers counted from H₂ in the gas were on average 0.33 eV too low (21%), and its energies to free an H atom 0.48 eV too high (18%). Some of the measured barriers count from H₂ dissolved in the oxide, which could move that first error by 0.1 eV (6%) either way. Those are all in Si, SiGe, SiC or SiO₂, and no other material's, passivant's or step's energy was checked."}], "members": [{"member": "H that leaves", "note": "The step is H in the O vacancy → the vacancy + H on a nearby anion, in a cell of charge +1. In r²SCAN an atom over 5 Å away moves by over 0.4 Å between the ends, so the energies may include a change in the stack itself. The two paths differ in whether La26–O64, La32–O206 and La28–O64 change, so some of the functionals' spread may come from that.", "HSE06": 2.61, "HISS": 2.73, "r²SCAN": 2.55}, {"member": "H₂", "note": "The step is the O vacancy + H₂ → 2 H on its cations. In HSE06 and r²SCAN the start reacted as it relaxed, so it was relaxed again with Hf128–H211, La30–H211 and La32–H212 held apart, at about a learned potential's distance. It is no minimum, and energies that count from it depend on that distance. In HSE06 and r²SCAN the start's H₂ is stretched, so it is bound to the site and not free. In HSE06 and r²SCAN the program warned that the band's barrier is doubtful. In HSE06 and r²SCAN no point of the path is higher than its start, which stands for the top. The two paths differ in whether La26–H211 changes, so some of the functionals' spread may come from that.", "HSE06": -2.34, "HISS": -2.48, "r²SCAN": -2.39, "r²SCAN+rVV10": -2.37, "RPBE": -2.25}], "agreement": {"margin": 0.05, "all methods": {"on_each_member's_sign": {"agree": 2, "disagree": 0}, "on_each_pair's_order": {"agree": 1, "disagree": 0}}, "HISS against HSE06": {"on_each_member's_sign": {"agree": 2, "disagree": 0}, "on_each_pair's_order": {"agree": 1, "disagree": 0}, "mean_difference": -0.01, "mean_absolute_difference_as_percent_of_the_mean_size": 5.3, "mean_absolute_difference_in_changes_between_members_as_percent_of_their_mean_size": 5.3}, "r²SCAN against HSE06": {"on_each_member's_sign": {"agree": 2, "disagree": 0}, "on_each_pair's_order": {"agree": 1, "disagree": 0}, "mean_difference": -0.055, "mean_absolute_difference_as_percent_of_the_mean_size": 2.2, "mean_absolute_difference_in_changes_between_members_as_percent_of_their_mean_size": 0.2}}}]}